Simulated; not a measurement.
{"material": "amorphous SiO₂/largely crystalline HfO₂ with an oxide layer of Li, at 10.9×10¹⁴ cations/cm²", "family": "thinner and thicker dipole layers between amorphous silica and largely crystalline hafnia", "design": {"dopant": "Li", "codopant": null, "share": 50, "cations": 12}, "added_cations_1e14_per_cm2": {"Li": 10.88}, "method": "Learned potentials made this structure. NEP89 quenched the two films, and PET-MAD relaxed them, and then, with every mass set to 25 u, melted the middle of the stack at 5000 K, held it at 3200 K for 4.5 ps, cooled it to 1400 K in 9 ps and then to 100 K, and relaxed it. r²SCAN at 500 eV (PAW, Γ point, dipole correction) then relaxed it for up to 12 steps, towards 0.12 eV/Å. Atoms tagged 0 stayed where the potentials put them, and those tagged 2 moved as one body. The undoped stacks' and crystalline oxides' values were calculated beforehand in the DFT code, with the same PAW files. A threshold shift is the vacuum step of a blank, which is the same stack with a layer of HfO₂, less this stack's. The blank's layer has as many cations as this one. What HSE06 adds to the blank is taken from a blank with eight. No cell was tested for whether bonds still join the silica to the hafnia.", "check_against_measurements": "At this dose the method failed its check. With La, Al and Y, mean shifts from the blank were 0.37 V off, where predicting no shift gives 0.29, though the three came out in the measured order. From the stack with no layer, which wasn't the check's zero, they were 0.20 V off. The measured values were interpolated or scaled from other doses, and the other elements and quantities are unchecked at this one. No measured shift was compared for Li.", "limits": "There is no silicon channel, gate metal or fixed charge, and the layer was put at the interface by hand. The potentials have no explicit long-range electrostatics. PET-MAD's energies favour large dipoles more than r²SCAN's do, so it probably exaggerates differences between layers. The slab's free faces can set its gap. The melt's height is fixed by an assumed volume for each oxide, which the added thickness mostly repeats.", "note": "This is one small glass. Its step scatters from glass to glass by 0.6 to 1.2 V, depending on the layer, so only the mean of many is a prediction. A state's shares are as the DFT code divides it among the atoms, and another division would give other shares.", "zero_of_the_shifts": "The blank only adds HfO₂ to HfO₂, which should shift nothing, yet its vacuum step lies 0.41 ± 0.05 V from that of the stack with no layer, for an unknown cause. So the zero of these shifts is unsure by about that much, and those from the blank were mostly more negative than the measured ones.", "threshold_shift_of_all_cells_V": {"mean": -1.073, "standard_error": 0.085, "cells": 125, "mean_from_the_stack_with_no_layer": -0.671}, "r2SCAN": {"vacuum_step_hafnia_less_silica_eV": -0.171, "slab_gap_eV": 4.235, "highest_filled_state_shares": {"O": 0.91, "Si": 0.0, "Hf": 0.04, "Li": 0.05}, "lowest_empty_state_shares": {"O": 0.53, "Si": 0.11, "Hf": 0.31, "Li": 0.06}, "threshold_shift_V": -2.107, "largest_force_left_eV_per_angstrom": 0.111, "dopants": {"Li": {"effective_coordination_number": 3.25, "oxygen_bond_angstrom": 1.925, "share_of_its_oxygens_on_Si": 0.61, "share_of_its_oxygens_on_Hf": 0.64}}, "Si_O_Si_bridges": 38, "oxygens_on_one_Si": 20, "O_O_bonds": 0}, "structure_from_the_learned_potentials": {"cell_angstrom": [10.5, 10.5, 28.0], "elements": "O O O Si O O Si O O Si Si Si O O Si Si O Si O Si O Si Si Si O O Si O Si O O O Si Si O O Si O O Si O O Si O O O O O O O O O O Si O Si Si O O Si O O O O O O O O Si O O O O Hf Hf O O O O O O O O Hf Hf O O Hf O O O Hf O O O O Hf Hf O O O O Hf O Hf O O O Hf O Hf Hf O O O O O Hf Hf Hf O O O Hf Hf O O Hf O Hf O O O Hf O Hf O O O O Hf O Hf O Li Li O O O Li Li Li Li O O Li Li O Li Li Li Li", "tags": "011011110011110001000010000011011101011110111101000011001110011110001010212112212221211212111111112222111222212212111221122122111222221121122211111111111111111111", "positions_angstrom": [[9.99, 1.163, 5.356], [2.442, 2.752, 12.969], [1.733, 10.414, 14.201], [6.334, 0.602, 7.146], [3.317, 5.456, 14.547], [9.591, 6.344, 11.561], [1.947, 6.306, 14.353], [6.788, 0.576, 11.153], [8.33, 4.993, 7.849], [7.31, 4.896, 9.113], [0.032, 1.462, 9.187], [3.776, 7.58, 9.345], [8.115, 9.05, 10.422], [0.672, 2.685, 10.049], [10.016, 8.405, 7.737], [2.273, 7.023, 6.966], [2.165, 5.665, 6.068], [6.523, 7.472, 13.555], [5.89, 4.426, 8.432], [10.462, 2.546, 6.145], [2.137, 4.033, 8.137], [7.879, 7.685, 5.923], [0.295, 5.276, 11.834], [8.198, 4.75, 6.232], [9.816, 9.944, 7.236], [5.176, 10.099, 6.594], [4.969, 8.501, 6.816], [7.59, 0.715, 6.128], [3.375, 2.392, 11.675], [7.25, 6.236, 9.966], [8.616, 7.689, 7.36], [5.474, 7.286, 14.732], [7.275, 3.766, 15.2], [6.681, 10.293, 12.574], [2.608, 6.528, 8.491], [7.698, 3.848, 10.303], [9.007, 10.452, 5.911], [3.147, 3.434, 10.401], [1.159, 5.164, 10.42], [7.776, 0.014, 9.951], [6.788, 0.313, 16.91], [3.49, 7.952, 6.372], [1.366, 9.151, 13.373], [6.602, 6.184, 12.588], [9.094, 0.994, 9.727], [10.299, 8.654, 13.413], [8.546, 9.016, 5.159], [5.757, 4.387, 15.091], [6.987, 0.029, 8.511], [0.841, 7.789, 7.015], [8.214, 6.169, 5.389], [1.482, 3.083, 5.785], [4.353, 6.675, 10.482], [8.936, 9.095, 14.168], [6.249, 7.796, 6.078], [5.566, 3.624, 7.033], [1.743, 3.816, 9.68], [2.277, 7.883, 13.977], [1.143, 0.276, 9.437], [2.477, 4.132, 6.553], [10.492, 2.224, 7.728], [1.702, 0.693, 17.126], [2.972, 8.95, 9.736], [1.5, 9.377, 11.745], [1.278, 5.718, 13.006], [5.664, 2.043, 7.346], [4.088, 3.887, 6.405], [4.992, 8.235, 8.405], [2.211, 10.158, 10.509], [6.736, 4.058, 5.985], [10.245, 8.069, 9.266], [9.41, 3.754, 5.802], [3.504, 0.415, 20.827], [6.045, 0.45, 18.775], [2.092, 5.672, 21.312], [10.303, 2.214, 15.462], [2.153, 9.074, 19.18], [8.713, 2.173, 22.792], [8.715, 9.169, 22.793], [3.807, 7.214, 16.899], [0.977, 0.422, 21.027], [6.228, 3.924, 21.027], [0.655, 9.173, 22.839], [5.357, 6.05, 16.459], [10.009, 0.422, 22.419], [9.99, 7.054, 17.97], [7.816, 4.123, 16.69], [2.093, 9.172, 21.312], [4.35, 9.825, 15.873], [8.714, 5.674, 22.794], [6.162, 8.716, 12.517], [0.903, 2.351, 17.401], [7.241, 2.183, 19.223], [2.31, 5.927, 19.078], [1.053, 6.172, 15.671], [3.162, 0.874, 11.095], [0.935, 5.706, 17.619], [4.04, 3.677, 14.032], [8.756, 7.416, 20.834], [3.463, 9.17, 22.785], [8.757, 0.418, 20.836], [0.654, 2.173, 22.84], [3.54, 7.842, 18.798], [4.924, 9.283, 18.688], [8.198, 7.429, 18.618], [6.229, 0.424, 21.026], [3.503, 3.919, 20.829], [0.975, 3.922, 21.024], [4.756, 7.422, 22.414], [6.762, 7.212, 17.221], [7.344, 9.173, 21.32], [2.091, 2.173, 21.311], [10.268, 4.179, 18.156], [5.902, 2.172, 22.84], [2.002, 2.297, 19.218], [7.647, 5.568, 19.21], [7.987, 7.79, 14.212], [4.756, 0.421, 22.412], [10.009, 3.922, 22.418], [8.772, 1.093, 16.158], [8.165, 10.251, 13.294], [0.978, 7.421, 21.026], [6.23, 7.424, 21.029], [3.633, 3.539, 18.632], [4.756, 3.922, 22.413], [5.903, 5.672, 22.841], [7.249, 2.126, 15.19], [8.081, 4.986, 11.909], [4.608, 1.79, 18.321], [7.343, 2.173, 21.319], [3.461, 2.17, 22.782], [3.463, 5.673, 22.784], [0.656, 5.671, 22.838], [10.008, 7.421, 22.418], [4.962, 4.838, 17.976], [8.358, 3.774, 18.609], [3.505, 7.418, 20.827], [3.927, 2.255, 15.319], [9.214, 9.756, 15.611], [8.754, 3.92, 20.836], [7.344, 5.673, 21.321], [5.903, 9.174, 22.84], [5.332, 0.88, 15.453], [7.58, 9.281, 19.2], [5.699, 8.86, 16.891], [4.593, 4.824, 10.409], [8.09, 4.241, 13.902], [5.659, 0.538, 13.552], [2.242, 3.928, 17.17], [9.748, 8.382, 11.108], [1.492, 1.667, 14.29], [0.984, 6.796, 9.506], [6.102, 7.341, 10.948], [9.468, 1.633, 17.947], [9.947, 3.978, 12.203], [8.304, 7.596, 9.378], [3.91, 8.234, 15.075], [4.777, 3.048, 12.24], [9.872, 0.345, 19.365], [2.5, 10.246, 15.872], [2.808, 0.444, 18.716], [9.782, 3.337, 13.941]]}, "structure_after_r2SCAN": {"cell_angstrom": [10.5, 10.5, 28.0], "elements": "O O O Si O O Si O O Si Si Si O O Si Si O Si O Si O Si Si Si O O Si O Si O O O Si Si O O Si O O Si O O Si O O O O O O O O O O Si O Si Si O O Si O O O O O O O O Si O O O O Hf Hf O O O O O O O O Hf Hf O O Hf O O O Hf O O O O Hf Hf O O O O Hf O Hf O O O Hf O Hf Hf O O O O O Hf Hf Hf O O O Hf Hf O O Hf O Hf O O O Hf O Hf O O O O Hf O Hf O Li Li O O O Li Li Li Li O O Li Li O Li Li Li Li", "tags": "011011110011110001000010000011011101011110111101000011001110011110001010212112212221211212111111112222111222212212111221122122111222221121122211111111111111111111", "positions_angstrom": [[9.99, 1.163, 5.356], [2.232, 2.848, 12.885], [1.501, 10.624, 14.043], [6.334, 0.602, 7.146], [3.099, 5.706, 14.72], [9.609, 6.471, 11.533], [1.718, 6.485, 14.338], [6.758, 0.702, 11.073], [8.33, 4.993, 7.849], [7.31, 4.896, 9.113], [0.025, 1.49, 9.186], [3.767, 7.588, 9.348], [8.105, 9.107, 10.464], [0.612, 2.732, 10.053], [10.016, 8.405, 7.737], [2.273, 7.023, 6.966], [2.165, 5.665, 6.068], [6.343, 7.653, 13.443], [5.89, 4.426, 8.432], [10.462, 2.546, 6.145], [2.137, 4.033, 8.137], [7.879, 7.685, 5.923], [0.272, 5.358, 11.807], [8.198, 4.75, 6.232], [9.816, 9.944, 7.236], [5.176, 10.099, 6.594], [4.969, 8.501, 6.816], [7.59, 0.715, 6.128], [3.267, 2.437, 11.69], [7.264, 6.27, 9.922], [8.616, 7.689, 7.36], [5.181, 7.488, 14.507], [6.97, 3.994, 15.052], [6.505, 10.468, 12.496], [2.608, 6.528, 8.491], [7.684, 3.892, 10.333], [9.007, 10.452, 5.911], [3.101, 3.426, 10.369], [1.116, 5.198, 10.382], [7.768, 0.057, 9.946], [6.447, 0.56, 16.754], [3.49, 7.952, 6.372], [1.125, 9.319, 13.296], [6.556, 6.389, 12.469], [9.093, 1.014, 9.717], [10.046, 8.874, 13.333], [8.546, 9.016, 5.159], [5.475, 4.635, 14.868], [6.987, 0.029, 8.511], [0.841, 7.789, 7.015], [8.214, 6.169, 5.389], [1.482, 3.083, 5.785], [4.34, 6.687, 10.487], [8.711, 9.281, 14.166], [6.249, 7.796, 6.078], [5.566, 3.624, 7.033], [1.704, 3.842, 9.667], [1.997, 8.06, 13.947], [1.16, 0.326, 9.385], [2.477, 4.132, 6.553], [10.492, 2.224, 7.728], [1.455, 0.966, 16.926], [2.955, 8.957, 9.763], [1.33, 9.415, 11.664], [1.358, 5.787, 12.905], [5.664, 2.043, 7.346], [4.088, 3.887, 6.405], [4.992, 8.235, 8.405], [2.17, 10.185, 10.493], [6.736, 4.058, 5.985], [10.246, 8.117, 9.271], [9.41, 3.754, 5.802], [3.048, 0.661, 20.662], [5.65, 0.7, 18.618], [1.635, 5.918, 21.147], [9.966, 2.405, 15.328], [1.701, 9.323, 19.004], [8.256, 2.419, 22.626], [8.258, 9.415, 22.628], [3.404, 7.526, 16.723], [0.52, 0.668, 20.862], [5.771, 4.17, 20.862], [0.198, 9.419, 22.674], [4.883, 6.283, 16.25], [9.552, 0.668, 22.254], [9.53, 7.229, 17.788], [7.454, 4.353, 16.55], [1.636, 9.418, 21.147], [4.075, 10.062, 15.68], [8.257, 5.92, 22.629], [6.041, 8.89, 12.384], [0.528, 2.538, 17.264], [6.85, 2.423, 19.056], [1.869, 6.162, 18.9], [0.622, 6.307, 15.478], [3.098, 0.893, 11.135], [0.495, 5.899, 17.461], [3.704, 3.903, 13.998], [8.299, 7.662, 20.669], [3.006, 9.416, 22.62], [8.3, 0.664, 20.671], [0.197, 2.419, 22.675], [3.094, 8.11, 18.638], [4.477, 9.559, 18.546], [7.744, 7.652, 18.438], [5.772, 0.67, 20.861], [3.046, 4.165, 20.664], [0.518, 4.168, 20.859], [4.299, 7.668, 22.249], [6.298, 7.436, 17.061], [6.888, 9.419, 21.154], [1.634, 2.419, 21.146], [9.858, 4.376, 18.019], [5.445, 2.418, 22.675], [1.584, 2.53, 19.07], [7.188, 5.808, 19.051], [7.757, 7.984, 14.201], [4.299, 0.667, 22.247], [9.552, 4.168, 22.253], [8.434, 1.273, 16.004], [7.908, 10.479, 13.375], [0.521, 7.667, 20.861], [5.772, 7.67, 20.864], [3.207, 3.78, 18.482], [4.299, 4.168, 22.248], [5.446, 5.918, 22.676], [6.938, 2.358, 15.008], [8.031, 5.155, 11.869], [4.216, 2.051, 18.246], [6.886, 2.419, 21.154], [3.004, 2.416, 22.617], [3.006, 5.919, 22.618], [0.199, 5.917, 22.673], [9.551, 7.667, 22.253], [4.521, 5.052, 17.748], [7.946, 4.031, 18.48], [3.048, 7.664, 20.662], [3.716, 2.502, 15.266], [9.016, 9.923, 15.607], [8.296, 4.166, 20.671], [6.887, 5.919, 21.156], [5.446, 9.42, 22.675], [5.079, 1.089, 15.249], [7.142, 9.511, 19.027], [5.284, 9.084, 16.801], [4.569, 4.809, 10.541], [7.899, 4.478, 13.834], [5.372, 0.702, 13.344], [1.821, 4.139, 17.001], [9.767, 8.511, 11.14], [1.061, 1.839, 14.149], [1.028, 6.904, 9.577], [6.104, 7.447, 10.836], [9.104, 1.78, 17.779], [9.881, 4.115, 12.243], [8.376, 7.618, 9.457], [3.664, 8.508, 14.862], [4.603, 3.207, 12.292], [9.375, 0.504, 19.19], [2.254, 10.486, 15.723], [2.443, 0.689, 18.572], [9.583, 3.685, 14.019]]}, "run_times": ["melt and quench of 2 cells with the learned potential PET-MAD, 64 runs (162 atoms): 2,382 to 5,534 s each on 4 vCPUs (AMD EPYC, Intel Xeon).", "r²SCAN relaxation, 125 runs (162 atoms): 84 to 815 s each on 16 vCPUs (AMD EPYC, Intel Xeon).", "HSE06 single point, 4 runs (162 atoms): 413 to 590 s each on 16 vCPUs (AMD EPYC)."]}